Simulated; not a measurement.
{"formula": "HfTaCAs", "space_group": "P-6m2", "property": "Bader charges", "method": {"name": "r²SCAN, with Bader's analysis of the density", "program": "our DFT code", "known_error": "In our tests on over 100 crystals, our DFT code's and VASP's mean charges of an element differed by 0.01 e in the median, and by about 0.3 e at most, in perchlorates, where our DFT code's match a calculation with all the electrons."}, "notes": ["Sites are numbered by element in the order of the structure's list, and are given only where an element's atoms differ by 0.05 e or more.", "A Bader charge is not an oxidation state: in a salt it's usually smaller, and in an alloy it also counts how the atoms share the space.", "Our own script averages the atoms' charges, and gives any maximum of the density on a bond between two like atoms of a non-metal or metalloid to those atoms.", "Electrons between the atoms, as in an electride, count as an atom's unless the density has a maximum there.", "The values leave out spin–orbit coupling."], "caution": "The crystal's structure or ground state is in some doubt; see the notes after the results.", "structure": {"cell": {"a": 3.369, "c": 12.094}, "sites": [["Hf", "2g", 0, 0, 0.3449], ["Ta", "2h", "1/3", "2/3", 0.149], ["C", "2i", "2/3", "1/3", 0.2438], ["As", "1a", 0, 0, 0], ["As", "1d", "1/3", "2/3", 0.5]], "relaxed_in": "r²SCAN", "starting_structure": "a calculated one from the Open Quantum Materials Database"}, "values": {"mean_charges_e": {"Hf": 1.82, "Ta": 1.62, "C": -2.09, "As": -1.34}, "charges_of_unlike_sites_e": {"As1": -1.25, "As2": -1.43}, "mean_basin_volumes_Å3": {"Hf": 12.2, "Ta": 12.9, "C": 13.2, "As": 21.2}}, "ground_state": {"method": "r²SCAN", "program": "our DFT code", "energy_above_hull_meV_per_atom": 13, "magnetic_order": "none"}, "notes_on_the_results": {"notes": ["The remaining notes are on the crystal's structure and ground state.", "Another structure of this formula, one from OQMD in space group P-3m1, lies 13 meV per atom below the crystal."]}, "run_times": {"this_property": ["Our DFT code, r²SCAN single point with Bader charges (8 atoms, 900 k-points): 47 s on 4 vCPUs (Intel Xeon)."]}}